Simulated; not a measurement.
{"formula": "LaIr2Ge4", "space_group": "Pnma", "property": "plasma frequency and Fermi velocity", "method": {"name": "r²SCAN", "program": "The DFT code and BoltzTraP2 26.3.1", "known_error": "In our tests on 28 metals, its plasma frequencies missed the measured ones by 13% in the median and were mostly too high, most of all in the magnets Fe and FeSn, at 1.7 and 2.6 times the measured."}, "notes": ["BoltzTraP2 interpolated the bands from 519 irreducible k-points. The sums over the Fermi surface are at 300 K, without spin–orbit coupling. The plasma frequency is Drude's, unscreened. All electrons are taken to have one mean free path λ, which isn't calculated. Correlations that make electrons heavier are left out."], "structure": {"cell": {"a": 17.536, "b": 4.286, "c": 6.719}, "sites": [["La", "4c", 0.1416, 0.25, 0.0066], ["Ir", "4c", 0.2095, 0.25, 0.4927], ["Ir", "4c", 0.4682, 0.25, 0.2453], ["Ge", "4c", 0.0658, 0.25, 0.5315], ["Ge", "4c", 0.3048, 0.25, 0.7882], ["Ge", "4c", 0.3189, 0.25, 0.1971], ["Ge", "4c", 0.4689, 0.25, 0.6372]], "relaxed_in": "r²SCAN", "starting_structure": "a calculated one from the Alexandria database"}, "values": {"plasma_frequency_eV": 2.75, "rms_fermi_velocity_1e5_m_per_s": 4.42, "resistivity_times_mean_free_path_1e-16_ohm_m2": 30.5, "lowest_plasma_frequency_eV": 1.84, "highest_plasma_frequency_eV": 3.93, "resistivity_times_mean_free_path_along_best_axis_1e-16_ohm_m2": 15.6, "resistivity_times_mean_free_path_along_worst_axis_1e-16_ohm_m2": 62.0}, "ground_state": {"method": "r²SCAN", "program": "dft", "energy_above_hull_meV_per_atom": 41, "magnetic_order": "none"}, "notes_on_the_results": {"notes": ["The plasma frequency is 3.93 eV along b, 1.95 along c and 1.84 along a, with a root mean square of 2.75. On their own k-mesh, these sums have 0.27 states per eV and atom at the Fermi level.", "The resistivity times λ is 15.6 × 10⁻¹⁶ Ω m² along b, 54.7 along c and 62.0 along a, with a harmonic mean of 30.5."]}, "run_times": {"this_property": ["r²SCAN single point with band energies, 7 runs (28 atoms, 100 k-points): from 37 s (bands at 36 k-points) to 4.5 min (bands at 320 k-points) on 16 vCPUs (Intel Xeon), summing to 18 min.", "BoltzTraP2, band interpolation and Boltzmann transport, 4 runs (28 atoms): from 3 s (9 bands, 36 irreducible k-points) to 4 s (10 bands, 214 irreducible k-points) on 4 vCPUs (AMD EPYC), summing to 13 s.", "Together these used 4.8 vCPU-hours."]}}